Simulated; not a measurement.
{"material": "amorphous Si₅₇B₂₅P₁₈ oxide", "family": "silicate glasses and oxynitrides", "design": {"base": "Si", "second": "P", "second_percent": 18, "third": "B", "third_percent": 25, "fourth": null, "fourth_percent": 0, "nitrogen": 0}, "nominal_atomic_percent": {"B": 8.43, "O": 66.27, "P": 6.07, "Si": 19.22}, "method": "One cell of this glass, which learned potentials quenched from the melt and DFT then relaxed. One cell's values scatter about the glass's. Springs kept the hot anions from pairing. So fast a quench leaves more disorder than a real glass has, and the composition may really crystallise or unmix. VASP then calculated the cells in r²SCAN+rVV10 at one k-point, without spin. A cell counts as relaxed if no force is over 0.15 eV/Å. A learned potential proposes how the ions follow a strain or a field, and directions in which it slides are pinned. That can leave one cell's modulus a fifth too high. The moduli are Voigt's averages, an upper bound. Neighbours are counted within 1.32 times the cation's usual distance to its three nearest anions, and their means are over the cations. The mean bond length averages each kind of bond's median. The formation energy is from the elements' crystals and molecules, whose runs had their own cutoff and k-meshes, with no correction. The electrons' responses are plain r²SCAN's. The spectrum is of independent electrons on a finer mesh, with the empty bands raised by HSE06's shift. Tauc's line is fitted where α is 30,000 to 200,000 per cm, and no gap is given where it ends well below the cells' lowest transitions. The index is at 633 nm, from ε∞ in a finite field, with that spectrum's dispersion.", "check_against_measurements": {"summary": "Against measurements on dense films and bulk glasses of oxides and oxynitrides, this method's mean error, and its root-mean-square error in a change, were: density 1% low and 5% (45 cases); Young's modulus 18% low and 21% (29 cases); index 1% high and 3% (34 cases); dielectric constant κ 3% low and 37% (76 cases); Tauc gap 13% low and 23% (31 cases, and 1 with no value). Over amorphous materials of all sorts, they were 1% high and 2% for 50 bond lengths, and 1% high and 13% for 53 coordination numbers. No formation energy or thermal conductivity was compared.", "properties": {"density": {"bar": "met", "least_change_taken_as_resolved": "12%"}, "Young's modulus": {"bar": "missed, with an error in a change of 21% (23% among films), against a bar of 11% and 64% for predicting no change", "least_change_taken_as_resolved": "26%"}, "refractive index": {"bar": "missed, with an error in a change of 4.1% among films, against a bar of 3.5% and 19% for predicting no change", "least_change_taken_as_resolved": "7%"}, "dielectric constant κ": {"bar": "missed, with an error in a change of 37% (45% among films), against a bar of 15% and 90% for predicting no change", "least_change_taken_as_resolved": "57%"}, "Tauc gap": {"bar": "missed, with an error in a change of 23%, against a bar of 9% and 39% for predicting no change", "least_change_taken_as_resolved": "26%"}, "mean bond length": {"bar": "missed, with an error in a change of 2.7% among films, against a bar of 2% and 22% for predicting no change", "least_change_taken_as_resolved": "4%"}, "mean coordination number": {"bar": "missed, with an error in a change of 13% (15% among films), against a bar of 10% and 69% for predicting no change", "least_change_taken_as_resolved": "17%"}}}, "atoms_in_the_cell": {"B": 8, "O": 65, "P": 6, "Si": 19}, "density_g_per_cm3": 2.248, "youngs_modulus_gpa": 43.637, "mean_coordination": 3.788, "mean_bond_length_angstrom": 1.558, "formation_energy_ev_per_atom": -2.709, "static_dielectric_constant": 3.982, "refractive_index": 1.485, "tauc_gap_ev": 7.613, "bulk_modulus_gpa": 24.575, "shear_modulus_gpa": 18.121, "electronic_dielectric_constant": 2.182, "hse06_gap_between_levels_at_gamma_ev": 6.689, "failures": [], "structure_from_the_learned_potential": {"cubic_cell_side_angstrom": 11.089, "positions_angstrom": {"B": [[9.483, 5.305, 1.116], [8.807, 5.084, 5.195], [6.917, 1.636, 5.514], [4.355, 5.038, 3.274], [5.108, 7.757, 0.639], [2.425, 2.035, 6.69], [2.637, 1.689, 9.182], [2.462, 0.211, 0.129]], "O": [[3.277, 0.88, 0.966], [5.702, 4.34, 6.767], [8.852, 8.552, 10.155], [8.217, 4.083, 4.477], [10.573, 11.068, 6.321], [1.918, 10.103, 0.559], [10.651, 1.182, 4.049], [3.801, 6.698, 5.893], [10.019, 6.56, 1.039], [1.358, 7.603, 1.117], [3.419, 9.775, 5.738], [7.08, 9.597, 3.113], [2.412, 8.239, 9.905], [9.85, 1.788, 11.077], [0.028, 8.755, 8.993], [4.352, 2.237, 2.799], [3.911, 8.337, 0.898], [6.231, 2.148, 8.988], [4.566, 4.377, 4.447], [1.069, 10.244, 4.403], [1.948, 7.887, 4.373], [4.919, 4.634, 2.097], [0.502, 3.516, 3.99], [4.801, 8.644, 3.604], [2.172, 0.663, 9.974], [2.148, 9.902, 7.829], [0.53, 2.823, 1.325], [9.124, 9.415, 7.773], [8.42, 9.678, 5.36], [9.99, 10.825, 9.677], [10.816, 8.308, 3.051], [6.122, 7.914, 1.564], [0.553, 3.184, 9.89], [9.576, 2.685, 2.578], [10.083, 5.504, 4.992], [7.766, 0.321, 10.854], [8.111, 5.636, 6.251], [7.592, 0.92, 4.569], [10.723, 8.525, 5.713], [4.385, 0.042, 7.714], [3.517, 6.111, 3.305], [6.929, 2.947, 2.552], [5.431, 4.481, 9.926], [1.892, 7.346, 7.588], [5.402, 7.056, 10.6], [4.25, 8.563, 7.708], [2.05, 1.809, 7.967], [6.833, 7.136, 3.867], [0.548, 5.827, 2.862], [5.748, 2.219, 5.287], [7.495, 1.66, 6.818], [7.874, 3.816, 8.066], [3.457, 2.903, 6.373], [3.697, 2.489, 9.543], [9.885, 4.318, 0.204], [3.703, 10.974, 3.44], [1.692, 1.549, 2.952], [8.722, 1.678, 8.888], [8.541, 5.014, 2.042], [4.038, 6.102, 8.512], [1.641, 5.459, 5.197], [6.654, 6.168, 8.394], [1.728, 1.384, 5.712], [5.501, 2.545, 0.448], [5.8, 10.382, 5.186]], "P": [[6.249, 8.223, 3.089], [10.858, 3.099, 0.023], [8.981, 0.822, 10.248], [9.67, 9.296, 9.228], [7.515, 2.335, 8.193], [3.637, 9.956, 7.283]], "Si": [[5.14, 2.909, 10.032], [2.393, 8.576, 0.393], [5.443, 3.079, 1.97], [8.347, 3.623, 2.898], [9.735, 9.688, 6.277], [4.807, 3.461, 5.726], [0.508, 0.493, 5.13], [0.124, 2.309, 2.961], [7.285, 10.416, 4.528], [0.106, 7.119, 2.003], [3.497, 7.109, 7.407], [1.565, 8.572, 8.595], [7.047, 5.063, 7.29], [0.377, 5.052, 4.271], [3.173, 1.152, 2.565], [4.405, 9.992, 4.457], [5.381, 5.995, 9.405], [2.738, 6.525, 4.674], [0.575, 8.727, 4.381]]}}, "structure_relaxed_by_dft": {"cubic_cell_side_angstrom": 11.089, "positions_angstrom": {"B": [[9.503, 5.261, 1.071], [8.819, 5.03, 5.15], [6.911, 1.615, 5.519], [4.389, 5.053, 3.286], [5.067, 7.728, 0.63], [2.386, 2.04, 6.682], [2.636, 1.753, 9.167], [2.451, 0.23, 0.103]], "O": [[3.277, 0.852, 0.972], [5.678, 4.28, 6.803], [8.8, 8.67, 10.226], [8.32, 3.985, 4.417], [10.509, 11.041, 6.345], [1.907, 10.106, 0.481], [10.611, 1.185, 4.083], [3.791, 6.71, 5.895], [10.004, 6.534, 1.041], [1.306, 7.656, 1.169], [3.351, 9.776, 5.751], [7.022, 9.546, 3.138], [2.319, 8.174, 9.9], [10.42, 1.886, 10.685], [11.031, 8.7, 8.983], [4.293, 2.267, 2.795], [3.863, 8.304, 0.864], [6.326, 2.123, 9.048], [4.605, 4.397, 4.464], [0.993, 10.213, 4.422], [1.9, 7.86, 4.396], [4.956, 4.639, 2.11], [0.424, 3.494, 4.003], [4.73, 8.646, 3.605], [2.14, 0.753, 9.979], [2.057, 9.871, 7.839], [0.607, 2.972, 1.403], [9.05, 9.428, 7.808], [8.375, 9.615, 5.377], [10.045, 10.841, 9.631], [10.738, 8.254, 3.11], [6.056, 7.889, 1.585], [1.042, 3.633, 10.094], [9.571, 2.546, 2.455], [10.081, 5.516, 4.991], [8.146, 0.748, 0.016], [8.049, 5.566, 6.163], [7.58, 0.866, 4.595], [10.69, 8.492, 5.778], [4.258, 0.059, 7.726], [3.53, 6.115, 3.312], [6.913, 2.884, 2.561], [5.472, 4.472, 9.899], [1.849, 7.314, 7.567], [5.4, 7.034, 10.595], [4.176, 8.58, 7.725], [1.998, 1.913, 7.975], [6.716, 7.09, 3.886], [0.542, 5.805, 2.857], [5.745, 2.195, 5.276], [7.483, 1.67, 6.83], [7.882, 3.83, 8.064], [3.431, 2.864, 6.303], [3.773, 2.46, 9.469], [9.955, 4.305, 0.139], [3.684, 10.998, 3.471], [1.637, 1.483, 2.924], [8.811, 1.707, 8.835], [8.562, 4.905, 1.976], [4.034, 6.102, 8.506], [1.66, 5.411, 5.174], [6.645, 6.176, 8.351], [1.69, 1.332, 5.739], [5.479, 2.544, 0.453], [5.758, 10.347, 5.216]], "P": [[6.169, 8.191, 3.105], [0.059, 3.291, 0.021], [9.264, 0.992, 10.225], [9.629, 9.329, 9.249], [7.564, 2.343, 8.196], [3.541, 9.957, 7.297]], "Si": [[5.18, 2.902, 10.022], [2.347, 8.562, 0.376], [5.431, 3.07, 1.977], [8.369, 3.514, 2.838], [9.68, 9.655, 6.309], [4.798, 3.437, 5.715], [0.452, 0.468, 5.159], [0.104, 2.283, 2.961], [7.243, 10.367, 4.549], [0.066, 7.106, 2.028], [3.462, 7.104, 7.412], [1.482, 8.519, 8.587], [7.025, 5.048, 7.262], [0.369, 5.036, 4.269], [3.146, 1.147, 2.563], [4.354, 9.985, 4.481], [5.385, 5.989, 9.386], [2.734, 6.515, 4.674], [0.518, 8.688, 4.424]]}}, "run_times": ["melt and quench on the learned potential PET-MAD-S 1.6 (with VASP's single points, to correct its pressure), 6 runs (98 to 103 atoms): 6,171 to 9,609 s each on 4 vCPUs (AMD EPYC).", "r²SCAN+rVV10 relaxation in VASP, 6 runs (98 to 103 atoms): 312 to 1,054 s each on 16 vCPUs (AMD EPYC).", "r²SCAN response to a field in VASP, 4 runs (98 atoms): 762 to 2,089 s each on 16 vCPUs (AMD EPYC, Intel Xeon).", "r²SCAN response to a field in VASP (again, by damped steps, as the Born charges had missed their sum rule), 3 runs (98 atoms): 1,908 to 2,510 s each on 16 vCPUs (AMD EPYC).", "r²SCAN+rVV10 force constants in VASP, 4 runs (98 atoms): 414 to 795 s each on 16 vCPUs (AMD EPYC, Intel Xeon).", "r²SCAN+rVV10 elastic constants in VASP, 6 runs (98 to 103 atoms): 766 to 1,281 s each on 16 vCPUs (AMD EPYC).", "HSE06 levels in VASP, 4 runs (98 atoms): 135 to 158 s each on 16 vCPUs (AMD EPYC, Intel Xeon).", "r²SCAN optical spectrum in VASP, 4 runs (98 atoms): 509 to 790 s each on 16 vCPUs (AMD EPYC)."]}